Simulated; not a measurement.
{"formula": "YZr2Si2", "space_group": "P4/mbm", "property": "relaxed structure and formation energy", "method": {"name": "r²SCAN", "program": "dft", "known_error": "On alloys and other crystals with few anions or none in our tests, it missed measured formation enthalpies by 0.05 eV per atom and volumes by 1.5% on average. Its competing phases and elements may have used any of our builds. Put on one zero, their energies agreed within 0.13 meV per atom in nine of ten, but about one magnetic run in fifty ended in another state."}, "notes": ["A learned potential took the relaxation's first steps, and DFT finished it. No distortion of lower symmetry was looked for, except any that an order of spins or orbitals brings, so the crystal may be unstable against one.", "The hull is built from a list of measured and predicted phases of these elements, in the same method. Most of those were relaxed by a learned potential and then loosely by DFT, which in a few left the potential's cell as it was.", "In our tests the cohesive energies of 22 transition metals missed by 0.4 eV per atom on average, and a compound carries its elements' errors in proportion.", "The states at the Fermi level are averaged over about 0.1 eV.", "The formation energy is relative to hcp Y (ferromagnetic in r²SCAN, unlike the real metal; the moments lower that metal by about 40 meV per Y atom), ω-Zr (lower in r²SCAN than its usual form) and diamond Si.", "Our list of phases has no other structure of this formula, so none was compared."], "values": {"formation_energy_eV_per_atom": -0.772, "energy_above_hull_meV_per_atom": 120, "cohesive_energy_eV_per_atom": 5.74, "band_gap_eV": 0.0, "states_at_fermi_level_per_eV_per_atom": 0.86, "unenhanced_sommerfeld_coefficient_mJ_per_K2_per_mol_of_atoms": 2.02, "density_g_per_cm3": 5.44, "volume_Å3_per_atom": 19.99, "magnetic_order": "none", "dimensions_of_bonding": 3, "is_polar": false, "nearest_neighbours_Å": {"Si–Si": 2.47, "Zr–Si": 2.85, "Y–Si": 2.93}, "neighbours": {"Y": "4 Si at 2.93 Å, 8 Zr at 3.30 Å and 2 Y at 3.71 Å", "Zr": "6 Si (4 at 2.85 and 2 at 2.87 Å), 4 Y at 3.30 Å and 3 Zr (1 at 3.54 and 2 at 3.71 Å)", "Si": "1 Si at 2.47 Å, 6 Zr (4 at 2.85 and 2 at 2.87 Å) and 2 Y at 2.93 Å"}, "lowest_mixture_of_other_formulas": [{"formula": "Zr3Si2", "space_group": "P4/mbm", "share_of_atoms": 0.583, "formation_energy_eV_per_atom": -0.928, "structure_is_from": "the Materials Project"}, {"formula": "Y5Si3", "space_group": "P6_3/mcm", "share_of_atoms": 0.267, "formation_energy_eV_per_atom": -0.784, "structure_is_from": "the Materials Project"}, {"formula": "Y2Zr3Si4", "space_group": "P2_1/c", "share_of_atoms": 0.15, "formation_energy_eV_per_atom": -0.943, "structure_is_from": "Alexandria"}], "energy_above_that_mixture_meV_per_atom": 120}, "structure": {"cell": {"a": 7.341, "c": 3.71}, "sites": [["Y", "2a", 0, 0, 0], ["Zr", "4h", 0.1705, 0.6705, 0.5], ["Si", "4g", 0.3811, 0.8811, 0]], "relaxed_in": "r²SCAN", "before_relaxation": {"source": "a calculated one from the Alexandria database", "space_group": "P4/mbm", "cell": {"a": 7.372, "c": 3.677}, "sites": [["Y", "2a", 0, 0, 0], ["Zr", "4h", 0.1718, 0.6718, 0.5], ["Si", "4g", 0.3809, 0.8809, 0]]}}, "notes_on_the_results": {"notes": ["No lower state came from starting with parallel or opposed spins."]}, "run_times": {"relaxation_and_ground_state": ["The learned potential PET-MAD, first guess at the structure, which DFT may not use (10 atoms): 11 s on 4 vCPUs (AMD EPYC).", "r²SCAN single point, 10 runs (10 atoms): from 8 s (160 k-points, light settings) to 3.0 min (160 k-points, spin-polarised, light settings) on 4 vCPUs (Intel Xeon), summing to 6.5 min.", "r²SCAN single point, 7 runs (spin-polarised, light settings): from 7 s (20 atoms, 96 k-points) to 20 s (10 atoms, 160 k-points) on 16 vCPUs, summing to 84 s.", "r²SCAN relaxation (10 atoms, 180 k-points, 5 steps): 17 s on 4 vCPUs (Intel Xeon).", "r²SCAN single point with band energies (10 atoms, 216 k-points, bands at 138 k-points): 11 s on 16 vCPUs (Intel Xeon).", "Together these used 53 vCPU-minutes."]}}